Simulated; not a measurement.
{"formula": "CsNa2Bi", "space_group": "P-3m1", "property": "effective masses", "method": {"name": "r²SCAN+rVV10 without spin–orbit coupling or phonons, as the bare bands' conductivity masses, averaged over each edge's carriers at 300 K", "program": "The DFT code and BoltzTraP2 26.3.1", "known_error": "In our tests on two lead chalcogenides, of whose gaps spin–orbit coupling takes much, masses without it were about four times the measured ones or more."}, "notes": ["A carrier's mass is the harmonic mean over directions.", "The distance to the next band is the least at one k-point, among the states within 0.1 eV of the edge.", "Spin–orbit coupling splits a degenerate valence top, and can make the holes' density-of-states mass lighter.", "The remaining notes are on the crystal's structure and ground state.", "Without spin–orbit coupling, the gap in r²SCAN+rVV10 of a compound of Pb, Bi or Po can be far wider than the real one, as it is in PbTe and Bi₂Te₃.", "With spin–orbit coupling a gap in r²SCAN+rVV10 is usually too narrow, so it needn't be nearer the real one than the gap without."], "caution": "Some of these results are doubtful; see the notes after them.", "values": {"electron_mass_mₑ": 0.12, "electron_masses_by_direction_mₑ": {"in the ab plane": 0.099, "along c": 0.17}, "electron_density_of_states_mass_mₑ": 0.11, "effective_density_of_conduction_states_at_300_K_per_cm3": 9.2e+17, "conduction_bottom_at": "Γ", "distance_to_the_next_conduction_band_eV": 1.72, "hole_mass_mₑ": 1.5, "hole_masses_by_direction_mₑ": {"in the ab plane": 1.3, "along c": 2.2}, "hole_density_of_states_mass_mₑ": 2.9, "effective_density_of_valence_states_at_300_K_per_cm3": 1.3e+20, "valence_top_at": "A", "distance_to_the_next_valence_band_eV": 0.0}, "structure": {"cell": {"a": 5.578, "c": 11.332}, "sites": [["Cs", "2d", "1/3", "2/3", 0.1001], ["Na", "2c", 0, 0, 0.3192], ["Na", "2d", "1/3", "2/3", 0.429], ["Bi", "2d", "1/3", "2/3", 0.7108]], "relaxed_in": "r²SCAN+rVV10", "starting_structure": "a guess, made by putting other elements into another crystal's structure, and relaxing or resizing it with learned potentials"}, "ground_state": {"method": "r²SCAN+rVV10", "program": "dft", "energy_above_hull_meV_per_atom": 5, "magnetic_order": "none"}, "notes_on_the_results": {"notes": ["Spin–orbit coupling, which is left out, takes much of HSE06's gap, so the real masses may be far from these, and even several times lighter.", "Two bands meet at the valence top, to within 5 meV.", "With spin–orbit coupling HSE06 leaves little or no gap, so the real crystal may be a semimetal without these band edges."]}, "run_times": {"this_property": ["r²SCAN+rVV10 single point with band energies (8 atoms, 108 k-points, bands at 31 k-points): 14 s on 4 vCPUs (Intel Xeon).", "r²SCAN+rVV10 single point with band energies, 5 runs (8 atoms, 108 k-points): from 8 s (bands at 168 k-points) to 11 s (bands at 320 k-points) on 16 vCPUs (Intel Xeon), summing to 48 s.", "BoltzTraP2, band interpolation and Boltzmann transport (8 atoms, 6 bands, 450 irreducible k-points): 15 s on 4 vCPUs (AMD EPYC).", "Together these used 15 vCPU-minutes."]}}